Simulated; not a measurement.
{"formula": "Nb2O(PO4)2", "space_group": "Cmce", "property": "electric field gradients and quadrupole couplings", "method": {"name": "r²SCAN", "program": "dft", "known_error": "In our tests on 74 crystals, none a known magnet or with a U, 83 quadrupole couplings lay typically 10% from the measured ones, but small ones can be far off, and in four salts with nearly degenerate d orbitals Fe's Mössbauer splittings were mostly 1.6 to 3 times too large."}, "notes": ["The gradients are for atoms at rest. Vzz is the tensor's principal value of largest size. A coupling is the size of eQVzz/h, for the isotope's tabulated quadrupole moment Q (Stone, IAEA, INDC(NDS)-0833, 2021). A site's number counts its element's sites in the structure's order.", "The gradients are those of the magnetic state, whose order, uneven filling of the orbitals or slight distortion can give a site a gradient or an asymmetry that the structure's symmetry forbids. Where it makes a site's atoms differ, the largest is given. An NQR line leaves out the hyperfine field of that order, which would split it.", "The remaining notes are on the crystal's structure and ground state.", "r²SCAN can choose the wrong magnetic order, or give one to a crystal that really has none."], "caution": "Some of these results are doubtful; see the notes after them.", "structure": {"cell": {"a": 6.542, "b": 8.58, "c": 11.707}, "sites": [["Nb", "8f", 0, 0.2038, 0.0584], ["P", "8f", 0, 0.1061, 0.3513], ["O", "4a", 0, 0, 0], ["O", "8f", 0, 0.0643, 0.6218], ["O", "8f", 0, 0.1346, 0.2245], ["O", "16g", 0.1765, 0.1962, 0.4135]], "relaxed_in": "r²SCAN", "starting_structure": "a calculated one from the Materials Project"}, "values": {"sites": {"Nb": {"Vzz_1e21_V_per_m2": -19.1, "asymmetry": 0.13, "Vzz_axis": "towards a neighbouring O", "isotope": "93Nb", "quadrupole_coupling_size_MHz": 148, "highest_NQR_line_MHz": 24.5}, "P": {"Vzz_1e21_V_per_m2": 3.13, "asymmetry": 0.91}, "O1": {"Vzz_1e21_V_per_m2": -1.17, "asymmetry": 0.17, "isotope": "17O", "quadrupole_coupling_size_MHz": 0.723, "highest_NQR_line_MHz": 0.216}, "O2": {"Vzz_1e21_V_per_m2": 9.62, "asymmetry": 0.25, "isotope": "17O", "quadrupole_coupling_size_MHz": 5.96, "highest_NQR_line_MHz": 1.77}, "O3": {"Vzz_1e21_V_per_m2": 10.6, "asymmetry": 0.31, "isotope": "17O", "quadrupole_coupling_size_MHz": 6.57, "highest_NQR_line_MHz": 1.93}, "O4": {"Vzz_1e21_V_per_m2": 8.71, "asymmetry": 0.89, "isotope": "17O", "quadrupole_coupling_size_MHz": 5.39, "highest_NQR_line_MHz": 1.45}}}, "ground_state": {"method": "r²SCAN", "program": "dft", "energy_above_hull_meV_per_atom": 73, "magnetic_order": "antiferromagnetic"}, "notes_on_the_results": {"notes": ["Among the atoms of Nb, Vzz lies along 2 different directions.", "By Löwdin's projections, Nb's d orbitals hold 3.15 electrons, and dxy + dx²−y² − (dxz + dyz)/2 − dz² is −0.52, with z along the axis of Vzz. These counts move charge from anions to cations, so they compare only between sites with like neighbours, and to about 0.03 electron. A positive imbalance makes Vzz more positive, but uneven p orbitals, which aren't counted, often outweigh it.", "Where the asymmetry is near 1, Vzz's sign and axis say little.", "The remaining notes are on the crystal's structure and ground state.", "Without a U, the gap in r²SCAN of a compound with moments on an open d shell can be several times too narrow."]}, "run_times": {"this_property": ["r²SCAN single point with electric field gradients (52 atoms, 72 k-points, spin-polarised): 69 s on 16 vCPUs (AMD EPYC).", "r²SCAN single point (52 atoms, 72 k-points, spin-polarised): 60 s on 16 vCPUs (AMD EPYC).", "Together these used 34 vCPU-minutes."]}}